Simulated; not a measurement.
{"molecule": "PdCp2", "what": "The cross section and rate for the ionisation of bis(cyclopentadienyl)palladium by electrons, with its polarisability, in the gas", "formula": "C10H10Pd", "ligands": {"Cp": "cyclopentadienyl"}, "about": "Each species is calculated as one molecule in vacuum, in its lowest form found. Molecules are chosen to fill series, and some have never been made.", "series": ["The ions of MCp2, in the gas", "The ions of PdCpX, in the gas", "The ions of PdX2, in the gas", "The ions of PdCp₂₋ₙ(allyl)ₙ, in the gas", "The ions of PdCp₂₋ₙHₙ, in the gas", "The ions of PdCp₂₋ₙFₙ, in the gas", "The ions of PdCp₂₋ₙ(OH)ₙ, in the gas"], "method": {"structure": "The lowest form found of the neutral, a triplet, from starts that the learned potential OrbMol-v2 proposed. It was relaxed in ωB97X-D3(BJ), in PySCF.", "cross_section": "The binary-encounter-Bethe (BEB) model of Kim and Rudd (Phys. Rev. A 50, 3954), a formula with no fitted constant, on the binding and kinetic energies of Hartree–Fock orbitals from PySCF 2.15.1. Those are in def2-TZVP. The level with the largest share (90%) of the orbital that ωB97X-D3(BJ)'s ion lacks is moved to ωB97M-V's vertical ionisation energy, as is any that lies above that, and the others keep Hartree–Fock's energies, which are often too deep. The rates depend strongly on those levels, so they're rougher than the peak. It's the total over all the ions that a collision gives, but leaves out excitation followed by autoionisation. Orbitals of like energies are listed together. Atoms beyond Ne have that basis uncontracted, and SBKJC core potentials, after Huo and Kim (Chem. Phys. Lett. 319, 576). Ionisation from those cores is left out.", "on_G₀W₀'s_levels": "The same sum, on ωB97X-D3(BJ)'s orbitals in that basis, with their binding energies from PySCF's G₀W₀ (density-fitted, by analytic continuation), and with no level moved. Each estimates a band of the photoelectron spectrum, without spin–orbit coupling, though beyond about 20 eV a real band often breaks up into satellites. Levels that DFT puts deeper than 40 eV only keep DFT's energies, and are marked so. A level's make-up is Löwdin's, in the free atoms' orbitals. Each spin has levels of its own, which only roughly stand for the ion's multiplets.", "dipole_and_polarisability": "ωB97M-V without its VV10 term, in PySCF, with all electrons in x2c-TZVPPall and diffuse functions. The polarisability is the electronic part alone, from the dipole in small static fields."}, "checks_against_measurements": ["On 1 measured peak cross section of a transition metal's compound, BEB on Hartree–Fock's levels is off by 0.30 Å² (2.0%), but that is too few to judge. BEB on G₀W₀'s levels is off by 9.7%.", "The rates, and the cross sections away from the peak, aren't checked.", "On 23 measured first photoelectron bands of transition metals' compounds (mostly closed shells), G₀W₀ is off by a mean of 0.25 eV (2.6%) and at most 0.7 eV, which passes the limit of 5% that was set beforehand. Their deeper levels aren't checked.", "On 16 measured polarisabilities (of hydrides, halides, three metallocenes and OsO4), ωB97M-V is off by a mean of 0.31 Å³ (3.6%), which passes the limit of 6% that was set beforehand, as do its trends. It had no case like this one, so this counts as unchecked."], "doubts": ["Some of these results are doubtful; see the notes after them."], "vertical_ionisation_energy_eV": {"ωB97M-V": 6.31, "PBE0-D3(BJ)": 6.14, "r²SCAN-D4": 6.02, "B2GP-PLYP-D3(BJ)": 5.84}, "Hartree–Fock_orbitals_[binding_eV,kinetic_eV,electrons]": [[7.1, 43.7, 2, "moved to the ionisation energy"], [8.2, 26.9, 2], [9.1, 28.2, 2], [9.9, 40.2, 2], [12.5, 80.8, 2], [12.6, 66.5, 1], [13.3, 66.5, 1], [13.4, 26.0, 1], [13.7, 74.3, 2], [14.2, 37.1, 6], [14.3, 26.3, 1], [14.4, 48.0, 4], [15.0, 34.1, 6], [15.3, 38.4, 1], [15.9, 41.1, 1], [16.6, 67.4, 2], [19.2, 26.6, 3], [19.4, 28.5, 1], [20.1, 35.7, 8], [26.1, 41.2, 8], [31.8, 37.9, 4], [68.3, 70.6, 3], [72.2, 70.9, 3], [108.1, 44.8, 1], [111.3, 44.8, 1], [305.7, 435.9, 20]], "BEB_cross_section_Å²": {"8 eV": 0.539, "10 eV": 1.71, "12 eV": 3.24, "15 eV": 5.62, "20 eV": 10.9, "30 eV": 18.9, "50 eV": 25.6, "70 eV": 27.1, "100 eV": 26.4, "200 eV": 21.1, "500 eV": 12.5, "1000 eV": 7.63}, "its_peak": {"eV": 74, "Å²": 27.1}, "BEB_rate_coefficient_for_Maxwellian_electrons_m³_per_s": {"kT = 2 eV": {"value": 2e-15, "with_the_methods'_highest_and_lowest_ionisation_energies": [2e-15, 2.5e-15]}, "kT = 3 eV": {"value": 1e-14, "with_the_methods'_highest_and_lowest_ionisation_energies": [1e-14, 1.2e-14]}, "kT = 5 eV": {"value": 4.7e-14, "with_the_methods'_highest_and_lowest_ionisation_energies": [4.7e-14, 5.1e-14]}, "kT = 10 eV": {"value": 2e-13, "with_the_methods'_highest_and_lowest_ionisation_energies": [2e-13, 2.1e-13]}}, "on_G₀W₀'s_levels": {"G₀W₀_levels_[binding_eV,kinetic_eV,electrons,make-up]": [[6.3, 56.1, 2, "78% C 2p, 22% Pd 4d"], [8.2, 28.9, 2, "98% C 2p"], [8.8, 30.0, 2, "98% C 2p"], [9.3, 78.2, 3, "91% Pd 4d"], [9.9, 49.4, 2, "53% C 2p, 44% Pd 4d"], [9.9, 79.8, 3, "92% Pd 4d"], [11.5, 61.5, 2, "51% Pd 4d, 40% C 2p"], [12.3, 27.2, 1, "95% C 2p"], [12.7, 27.5, 1, "95% C 2p"], [12.9, 37.3, 8, "78% C 2p"], [13.4, 28.4, 1, "84% C 2p"], [13.6, 35.3, 6, "69% C 2p, 26% H 1s"], [13.7, 42.6, 2, "53% C 2p, 24% Pd 4d"], [13.8, 28.8, 1, "85% C 2p"], [17.3, 26.8, 4, "55% C 2p, 29% H 1s"], [17.8, 36.6, 8, "48% C 2p, 25% C 2s"], [22.2, 42.0, 8, "55% C 2s, 30% C 2p"], [26.7, 38.6, 4, "63% C 2s, 25% C 2p"], [60.5, 71.0, 5, "100% Pd 4p", "DFT's"], [62.0, 70.9, 1, "99% Pd 4p", "DFT's"], [96.1, 45.4, 2, "98% Pd 4s", "DFT's"], [279.8, 435.5, 20, "99% C 1s", "DFT's"]], "BEB_cross_section_Å²": {"8 eV": 0.444, "10 eV": 1.7, "12 eV": 3.65, "15 eV": 7.46, "20 eV": 14.1, "30 eV": 23.5, "50 eV": 30.9, "70 eV": 32.2, "100 eV": 31.2, "200 eV": 24.7, "500 eV": 14.5, "1000 eV": 8.82}, "its_peak": {"eV": 72, "Å²": 32.2}, "BEB_rate_coefficient_for_Maxwellian_electrons_m³_per_s": {"kT = 2 eV": 2.2e-15, "kT = 3 eV": 1.2e-14, "kT = 5 eV": 5.8e-14, "kT = 10 eV": 2.5e-13}, "agreement": "Its first level, at 6.31 eV, is 1% below ωB97M-V's vertical ionisation energy without its spin–orbit shift. Its peak is 19% above that on Hartree–Fock's levels, and its rate at kT = 3 eV is 17% above theirs."}, "in_ωB97M-V": {"dipole_moment_D": 0.0, "mean_polarisability_Å³": 22.6}, "atoms_in_ωB97X-D3(BJ)_Å": "Pd 0.000 0.000 0.000; C 1.626 0.041 -1.720; C 2.204 0.651 -0.568; C 2.299 -0.339 0.454; C 1.780 -1.560 -0.066; C 1.363 -1.326 -1.409; H 1.432 0.529 -2.675; H 2.529 1.688 -0.488; H 2.709 -0.190 1.453; H 1.723 -2.510 0.466; H 0.933 -2.065 -2.085; C -1.504 1.664 0.757; C -1.410 0.673 1.778; C -1.930 -0.548 1.256; C -2.345 -0.311 -0.087; C -2.082 1.056 -0.396; H -1.199 2.707 0.847; H -1.022 0.825 2.785; H -2.010 -1.492 1.794; H -2.796 -1.043 -0.757; H -2.298 1.553 -1.342", "notes_on_the_results": {"doubts": ["The methods disagree on the spin of PdCp2: the singlet is lower in B2GP-PLYP-D3(BJ), by up to 0.18 eV. The relaxed PdCp2 is taken as the triplet in every method."]}, "run_times": ["ωB97X-D3(BJ) relaxations of a neutral species, with its vibrations, and its single points in four functionals and with spin–orbit coupling, and its ions at that structure, its Hartree–Fock orbitals and its dipole in small fields, in PySCF (21 atoms): 1,272 s on 16 vCPUs (AMD EPYC).", "ωB97X-D3(BJ) single points of a neutral and its cation, with the neutral's Hartree–Fock orbitals and G0W0 levels, in PySCF (21 atoms): 587 s on 16 vCPUs (AMD EPYC)."]}